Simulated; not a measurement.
{"formula": "AgFeO2", "space_group": "P6_3/mmc", "property": "orbital make-up of the electronic states", "method": {"name": "r²SCAN+U (U = 2.5 eV on Fe), with Löwdin's projections of the states", "program": "our DFT code", "known_error": "In our tests on eleven compounds of Cr to Ni, VASP's U, which acts on other orbitals than our DFT code's, gave the d states 1 to 9 points more of the valence edge, in one made the lowest empty state another band's, and moved the d states' centre up by up to 0.4 eV and the anion's p down by up to 0.6 in the five where those were compared, while another choice of orbitals often changes a share by 10 to 60% of itself."}, "notes": ["Our DFT code projects the states on free atoms' orbitals, made orthogonal by Löwdin's method, and our own script averages over energy, so counts and shares are approximate.", "A shell's centre is the mean energy of the middle 80% of its filled states, over all its element's atoms, and its marks are the means around their 10% and 90% points. Its count includes its share of the bonds, so a formally empty shell has one too.", "What a shell has below the lowest energy that is counted, as in the 2s bands of N, O and F, is left out, so its count can be short.", "Energies are from the valence-band top, and states are counted down to −12 eV. A shell may have gaps between its marks, so its centre is a mean and needn't be a level. Weight in a distant band can pull a mark far out, and the centre too.", "The U lowers the filled states of the shell that it acts on and raises the empty ones, so these figures depend on its size.", "The shares of the highest filled and the lowest empty state are means over any states that are degenerate with them. Those within 0.3 eV can differ, since a flatter band nearby can outweigh that state.", "The rest of the states lies in shells that aren't named, such as most elements' outer s, or in no orbital, as between the atoms. Most metals' empty p shells aren't projected on, so their neighbours' counts and shares take in part of that weight.", "The remaining notes are on the crystal's structure and ground state.", "In our tests on oxides, the gap in r²SCAN with a U missed measured ones by 0.5 eV on average, and was about as often too wide as too narrow.", "r²SCAN+U can choose the wrong magnetic order, or give one to a crystal that really has none."], "caution": "The crystal's structure or ground state is in some doubt; see the notes after the results.", "values": {"filled_shells": {"Ag 4d": {"electrons_per_atom": 9.7, "centre_eV": -3.2, "lower_mark_eV": -4.8, "upper_mark_eV": -1.5}, "Fe 3d": {"electrons_per_atom": 5.6, "centre_eV": -6.2, "lower_mark_eV": -7.7, "upper_mark_eV": -2.4}, "O 2p": {"electrons_per_atom": 5.2, "centre_eV": -3.46, "lower_mark_eV": -6.4, "upper_mark_eV": -0.9}}, "shares_within_0.3_eV_of_the_valence_band_top_percent": {"O 2p": 45, "Ag 4d": 38, "Fe 3d": 9, "the rest": 9}, "shares_within_0.3_eV_of_the_conduction_band_bottom_percent": {"Fe 3d": 81, "O 2p": 5, "Ag 4d": 3, "the rest": 11}, "shares_of_the_highest_filled_state_percent": {"O 2p": 47, "Ag 4d": 37, "Fe 3d": 9, "the rest": 7}, "shares_of_the_lowest_empty_state_percent": {"Fe 3d": 46, "Ag 4d": 13, "O 2p": 5, "the rest": 36}}, "structure": {"cell": {"a": 3.043, "c": 12.448}, "sites": [["Ag", "2c", "1/3", "2/3", 0.25], ["Fe", "2a", 0, 0, 0], ["O", "4f", "1/3", "2/3", 0.0823]], "relaxed_in": "r²SCAN+U (U = 2.5 eV on Fe)", "starting_structure": "a calculated one from the Materials Project"}, "ground_state": {"method": "r²SCAN+U", "program": "our DFT code", "energy_above_hull_meV_per_atom": 0, "magnetic_order": "antiferromagnetic"}, "notes_on_the_results": {"notes": ["The remaining notes are on the crystal's structure and ground state.", "In its magnetic order, a distortion strains the crystal by up to 0.2%, which is averaged out in the structure that is given."]}, "run_times": {"this_property": ["Our DFT code, r²SCAN+U single point with density of states (32 atoms, 72 k-points, 540-point k-mesh for the density of states, spin-polarised): 83 s on 16 vCPUs (AMD EPYC)."]}}